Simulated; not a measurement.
{"formula": "BaTeO3", "space_group": "P2_1/m", "property": "electric field gradients and quadrupole couplings", "method": {"name": "r²SCAN", "program": "dft", "known_error": "In our tests on 74 crystals, 83 quadrupole couplings of various elements lay typically 10% from the measured ones, and within 25% four times in five, though small ones can be far off."}, "notes": ["The gradients are for atoms at rest. Vzz is the tensor's principal value of largest size. A coupling is the size of eQVzz/h, for the isotope's tabulated quadrupole moment Q (Stone, IAEA, INDC(NDS)-0833, 2021). A site's number counts its element's sites in the structure's order.", "Spin–orbit coupling is left out, which can move the gradients at and beside Te. In our tests it moved some heavy elements' by next to nothing, and Bi's in Bi₂Se₃ by over half.", "The remaining notes are on the crystal's structure and ground state.", "The gap in r²SCAN is typically 20 to 30% too narrow, by our tests."], "values": {"sites": {"Ba": {"Vzz_1e21_V_per_m2": -6.79, "asymmetry": 0.22, "isotope": "137Ba", "quadrupole_coupling_size_MHz": 38.8, "highest_NQR_line_MHz": 19.5}, "Te": {"Vzz_1e21_V_per_m2": -42.4, "asymmetry": 0.02}, "O1": {"Vzz_1e21_V_per_m2": 9.65, "asymmetry": 0.26, "Vzz_axis": "towards a neighbouring Te", "isotope": "17O", "quadrupole_coupling_size_MHz": 5.97, "highest_NQR_line_MHz": 1.77}, "O2": {"Vzz_1e21_V_per_m2": 10.6, "asymmetry": 0.11, "Vzz_axis": "towards a neighbouring Te", "isotope": "17O", "quadrupole_coupling_size_MHz": 6.55, "highest_NQR_line_MHz": 1.96}}}, "structure": {"cell": {"a": 4.636, "b": 5.939, "c": 7.103, "beta": 106.33}, "sites": [["Ba", "2e", 0.1607, 0.25, 0.3108], ["Te", "2e", 0.4292, 0.25, 0.8507], ["O", "2e", 0.8456, 0.25, 0.8875], ["O", "4f", 0.3224, 0.0124, 0.6721]], "relaxed_in": "r²SCAN", "starting_structure": "a measured one from the Crystallography Open Database"}, "ground_state": {"method": "r²SCAN", "program": "dft", "energy_above_hull_meV_per_atom": 0, "magnetic_order": "none"}, "notes_on_the_results": {"notes": ["By Löwdin's projections, O1's p orbital along the axis of Vzz holds 1.49 electrons, and the two across it 1.78 each on average; O2's p orbital along the axis of Vzz holds 1.47 electrons, and the two across it 1.77 each on average. These counts move charge from anions to cations, so they compare only between sites with like neighbours, and to about 0.03 electron. They can explain a change of tens of percent in a gradient, but no smaller one."]}, "run_times": {"this_property": ["r²SCAN single point with electric field gradients (10 atoms, 192 k-points): 8 s on 4 vCPUs (AMD EPYC).", "r²SCAN single point (10 atoms, 192 k-points): 21 s on 4 vCPUs (Intel Xeon).", "Together these used 1.9 vCPU-minutes."]}}